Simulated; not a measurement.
{"formula": "Ti6RhAu", "space_group": "Pm-3", "property": "electric field gradients and quadrupole couplings", "method": {"name": "r²SCAN", "program": "dft", "known_error": "In our tests on 74 crystals, none a known magnet or with a U, 83 quadrupole couplings lay typically 10% from the measured ones, but small ones can be far off, and in four salts with nearly degenerate d orbitals Fe's Mössbauer splittings were mostly 1.6 to 3 times too large."}, "notes": ["The gradients are for atoms at rest. Vzz is the tensor's principal value of largest size. A coupling is the size of eQVzz/h, for the isotope's tabulated quadrupole moment Q (Stone, IAEA, INDC(NDS)-0833, 2021).", "Spin–orbit coupling is left out, which can move the gradients at and beside Au. In our tests it moved some heavy elements' by next to nothing, and Bi's in Bi₂Se₃ by over half."], "caution": "Some of these results are doubtful; see the notes after them.", "values": {"sites": {"Ti": {"Vzz_1e21_V_per_m2": 4.64, "asymmetry": 0.36, "Vzz_axis": "along ⟨100⟩ (towards a neighbouring Ti)", "isotope": "49Ti", "quadrupole_coupling_size_MHz": 27.7, "highest_NQR_line_MHz": 5.86}, "Rh": {"Vzz_1e21_V_per_m2": 0.51, "asymmetry": 0.53}, "Au": {"Vzz_1e21_V_per_m2": null}}}, "structure": {"cell": {"a": 5.056}, "sites": [["Ti", "6f", 0.247, 0, 0.5], ["Rh", "1a", 0, 0, 0], ["Au", "1b", 0.5, 0.5, 0.5]], "relaxed_in": "r²SCAN", "starting_structure": "a calculated one from the Alexandria database"}, "ground_state": {"method": "r²SCAN", "program": "dft", "energy_above_hull_meV_per_atom": 35, "magnetic_order": "ferrimagnetic", "kind_of_order_is_decided_in_this_method": false}, "notes_on_the_results": {"notes": ["In 10²¹ V/m², Vzz comes out as +0.92 (asymmetry 0.42) at Au. That isn't given as a value, since this run lacks the harder PAW data that we use for that element.", "At Rh, a coarser mesh of k-points may change the gradient by up to a quarter, or by 0.04 × 10²¹ V/m² where it is small.", "The gradients are those of the magnetic state, whose order, uneven filling of the orbitals or slight distortion can give a site a gradient or an asymmetry that the structure's symmetry forbids. Where it makes a site's atoms differ, the largest is given. Vzz runs from +4.37 to +4.64 at Ti. An NQR line leaves out the hyperfine field of that order, which would split it.", "The remaining notes are on the crystal's structure and ground state.", "The magnetic order is undecided, since the lowest states are too close to rank with confidence. DFT often gives a metal weak moments that the real one lacks, so this one's may not be real."]}, "run_times": {"this_property": ["r²SCAN single point with electric field gradients, 2 runs (8 atoms, spin-polarised): 52 s (1,458 k-points) and 93 s (3,168 k-points) on 16 vCPUs (AMD EPYC)."]}}